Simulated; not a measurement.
{"formula": "SrRuF6", "space_group": "P-1", "property": "band gap and magnetic moments under pressure", "method": {"name": "r²SCAN, from cells of slightly less and more volume with the shape and atoms relaxed, at 0 K", "program": "dft", "known_error": "In our tests of r²SCAN on nine mostly stiff crystals without moments, the gap's dE/d ln V was on average 1.0 eV from the measured one and its dE/dP 7 meV per GPa, though a soft crystal's error per GPa can be many times that, and those tests say nothing of a magnet's slopes."}, "notes": ["The remaining notes are on the crystal's structure and ground state.", "r²SCAN can choose the wrong magnetic order, or give one to a crystal that really has none."], "caution": "Some of these results are doubtful; see the notes after them.", "values": {"gap_slope_with_pressure_meV_per_GPa": -12.9, "gap_slope_with_log_volume_eV": 0.66, "least_direct_gap_slope_with_log_volume_eV": 0.34, "log_moment_slope_with_log_volume": 0.0, "hydrostatic_bulk_modulus_GPa": 51.0}, "structure": {"cell": {"a": 4.637, "b": 4.672, "c": 4.894, "alpha": 97.51, "beta": 97.85, "gamma": 98.33}, "sites": [["Sr", "1a", 0, 0, 0], ["Ru", "1h", 0.5, 0.5, 0.5], ["F", "2i", 0.1634, 0.2628, 0.573], ["F", "2i", 0.2541, 0.5612, 0.1649], ["F", "2i", 0.4369, 0.8401, 0.7456]], "relaxed_in": "r²SCAN", "starting_structure": "a calculated one from the Open Quantum Materials Database"}, "ground_state": {"method": "r²SCAN", "program": "dft", "energy_above_hull_meV_per_atom": 0, "band_gap_eV": 0.58, "magnetic_order": "ferromagnetic", "kind_of_order_is_decided_in_this_method": false}, "notes_on_the_results": {"notes": ["With 2% less and more volume (steps of 0.02 in ln V), and the shape and atoms relaxed, in the same magnetic order, the pressure changes by +1.09 and −0.95 GPa, which is a bulk modulus of 51.0 GPa. Each 1% of volume changes a by 0.34%, b by 0.30% and c by 0.39%, and the angles too.", "The r²SCAN gap changes by −13 meV when squeezed and by +13 meV when stretched, so dE/d ln V is 0.66 eV and dE/dP is −12.9 meV per GPa.", "The least direct gap changes by −7 meV when squeezed and by +7 meV when stretched, so its dE/d ln V is 0.34 eV and its dE/dP is −6.6 meV per GPa.", "The integral of the spin density's size, which is 0.26 μB per atom, changes by 0.00% when squeezed and by 0.00% when stretched, so d ln m/d ln V is 0.00. The net moment doesn't change.", "A slope of under 1 eV in the volume is within the method's error, so even its sign is unsure.", "The remaining notes are on the crystal's structure and ground state.", "The crystal's relaxation began in space group R-3 with 8 atoms in the primitive cell, and didn't keep that symmetry.", "The magnetic order is undecided, since the lowest states are too close to rank with confidence.", "Without a U, the gap in r²SCAN of a compound with moments on an open d shell can be several times too narrow.", "The ground state leaves out spin–orbit coupling, which is strong on Ru, and can change or remove the moments, and with them the order and any gap."]}, "run_times": {"this_property": ["r²SCAN relaxation in a fixed cell, 11 runs (8 atoms, 420 k-points, spin-polarised): from 16 s (2 steps) to 46 s (6 steps) on 16 vCPUs (AMD EPYC), summing to 6.0 min.", "r²SCAN single point with band energies, 3 runs (8 atoms, 420 k-points, spin-polarised): from 13 s (bands at 141 k-points) to 19 s (bands at 148 k-points) on 16 vCPUs (AMD EPYC), summing to 50 s.", "Together these used 1.8 vCPU-hours."]}}